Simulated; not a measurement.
{"formula": "Y5In", "space_group": "P4/mmm", "property": "altermagnetism and spin splitting", "method": {"name": "r²SCAN", "program": "dft", "known_error": "Its classing of a given order agreed with a second analysis for all 137 antiferromagnets in our tests, so it is as sure as the calculated order and structure."}, "notes": ["The remaining notes are on the crystal's structure and ground state.", "r²SCAN can give a metal moments that are too large, or that the real one lacks, and can choose the wrong order."], "caution": "The crystal's structure or ground state is in some doubt; see the notes after the results.", "values": {"is_altermagnet": false, "largest_spin_moment_within_a_sphere_μB": 0.34}, "structure": {"cell": {"a": 3.748, "c": 13.286}, "sites": [["Y", "1a", 0, 0, 0], ["Y", "2g", 0, 0, 0.356], ["Y", "2h", 0.5, 0.5, 0.1758], ["In", "1d", 0.5, 0.5, 0.5]], "relaxed_in": "r²SCAN", "starting_structure": "a calculated one from the Alexandria database"}, "ground_state": {"method": "r²SCAN", "program": "dft", "energy_above_hull_meV_per_atom": 55, "magnetic_order": "antiferromagnetic", "kind_of_order_is_decided_in_this_method": false}, "notes_on_the_results": {"notes": ["In the calculated order, spins are parallel out to 3.75 Å, and opposed in all of the Y2–Y2 pairs at 3.83 Å and in none at 5.30 Å. An element's sites are numbered as they come in the structure. The real crystal's pattern can be another.", "It isn't an altermagnet, since an inversion takes one spin's atoms to the other's, which makes the two spins' bands the same at every k-point. None of the orders that were searched is one.", "The remaining notes are on the crystal's structure and ground state.", "The magnetic order is undecided, since the lowest states are too close to rank with confidence."]}}